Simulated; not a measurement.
{"formula": "Zr6RuAs2", "space_group": "P-62m", "property": "plasma frequency and Fermi velocity", "method": {"name": "r²SCAN", "program": "The DFT code and BoltzTraP2 26.3.1", "known_error": "In our tests on 28 metals, its plasma frequencies missed the measured ones by 13% in the median and were mostly too high, most of all in the magnets Fe and FeSn, at 1.7 and 2.6 times the measured."}, "notes": ["BoltzTraP2 interpolated the bands from 266 irreducible k-points. The sums over the Fermi surface are at 300 K, without spin–orbit coupling. The plasma frequency is Drude's, unscreened. All electrons are taken to have one mean free path λ, which isn't calculated. Correlations that make electrons heavier are left out."], "values": {"plasma_frequency_eV": 3.32, "rms_fermi_velocity_1e5_m_per_s": 2.77, "resistivity_times_mean_free_path_1e-16_ohm_m2": 13.5, "lowest_plasma_frequency_eV": 2.42, "highest_plasma_frequency_eV": 4.62, "resistivity_times_mean_free_path_along_best_axis_1e-16_ohm_m2": 7.7, "resistivity_times_mean_free_path_along_worst_axis_1e-16_ohm_m2": 21.7}, "structure": {"cell": {"a": 7.593, "c": 3.587}, "sites": [["Zr", "3f", 0.4145, 0, 0], ["Zr", "3g", 0.7454, 0, 0.5], ["Ru", "1a", 0, 0, 0], ["As", "2d", "1/3", "2/3", 0.5]], "relaxed_in": "r²SCAN", "starting_structure": "a calculated one from the Open Quantum Materials Database"}, "ground_state": {"method": "r²SCAN", "program": "dft", "energy_above_hull_meV_per_atom": 62, "magnetic_order": "none"}, "notes_on_the_results": {"notes": ["The plasma frequency is 2.42 eV in the ab plane and 4.62 along c, with a root mean square of 3.32. On their own k-mesh, these sums have 1.10 states per eV and atom at the Fermi level.", "The resistivity times λ is 21.7 × 10⁻¹⁶ Ω m² in the ab plane and 7.70 along c, with a harmonic mean of 13.5."]}, "run_times": {"this_property": ["r²SCAN single point with band energies (9 atoms, 297 k-points, bands at 49 k-points): 17 s on 4 vCPUs (AMD EPYC).", "r²SCAN single point with band energies, 4 runs (9 atoms, 297 k-points): from 10 s (bands at 120 k-points) to 26 s (bands at 320 k-points) on 16 vCPUs (AMD EPYC), summing to 73 s.", "BoltzTraP2, band interpolation and Boltzmann transport, 3 runs (9 atoms, 7 bands): from 3 s (49 irreducible k-points) to 4 s (266 irreducible k-points) on 4 vCPUs (AMD EPYC), summing to 10 s.", "Together these used 21 vCPU-minutes."]}}